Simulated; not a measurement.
{"formula": "Sc2O3", "space_group": "C2/m", "property": "point defect", "of": {"defect": "Mn on Sc's site", "site": ["Sc", "4i", 0.4689, 0, 0.184]}, "method": {"name": "HSE06 supercell at one k-point, with the atoms held where r²SCAN left them after a search in PBEsol, and corrected for its size", "program": "VASP 6.6.1, with our DFT code for the band gap and the permittivities, and pydefect 0.10.1 for the correction", "known_error": "Twelve levels of V to Ni in five semiconductors, none an oxide or halide, lay 0.2 eV too near the valence band on average and up to 0.75."}, "notes": ["Only the nearest neighbours are listed, so longer bonds may be left out.", "The remaining notes are on the crystal's structure and ground state.", "The gap in r²SCAN is typically 20 to 30% too narrow, by our tests."], "caution": "Some of these results are doubtful; see the notes after them.", "structure": {"cell": {"a": 13.244, "b": 3.192, "c": 7.995, "beta": 100.61}, "sites": [["Sc", "4i", 0.1358, 0, 0.4867], ["Sc", "4i", 0.1917, 0, 0.1365], ["Sc", "4i", 0.4689, 0, 0.184], ["O", "2a", 0, 0, 0], ["O", "4i", 0.033, 0, 0.6586], ["O", "4i", 0.2907, 0, 0.3785], ["O", "4i", 0.3263, 0, 0.0349], ["O", "4i", 0.3741, 0, 0.7206]], "relaxed_in": "r²SCAN", "starting_structure": "a calculated one from the Open Quantum Materials Database"}, "values": {"host_band_gap_eV": 5.23, "stable_charges": [2, 1, 0, -1], "transition_levels": [{"charges": "+2/+1", "above_valence_band_eV": 0.12, "below_conduction_band_eV": 5.11}, {"charges": "+1/0", "above_valence_band_eV": 2.03, "below_conduction_band_eV": 3.2}, {"charges": "0/-1", "above_valence_band_eV": 2.95, "below_conduction_band_eV": 2.28}]}, "ground_state": {"method": "r²SCAN", "program": "our DFT code", "energy_above_hull_meV_per_atom": 66, "magnetic_order": "none"}, "notes_on_the_results": {"notes": ["Charges from +4 to −2 were calculated, in a supercell of 75 atoms whose images lie 9.5 Å apart. There, at one mean-value k-point, away from Γ, VASP relaxed 43 defect structures with PBEsol, and then, with r²SCAN, the best at each charge that the defect held. A relaxation stops, often at its first step in the second functional, once it is predicted to gain under 4 meV more in the first or 8 meV in the second, and that gain is counted. One that runs out of steps may have up to 50 meV left. The size correction (after Kumagai and Oba) uses a static permittivity of 22 to 26 by axis. Of three sites it is on the one that is lowest at a charge of +4, by 1.08 and 1.26 eV in PBEsol. Its other charges were started only there, and on another site its levels may differ.", "VASP then ran HSE06 on seven of the defect's structures and on the perfect cell, with the atoms held. Those are the states that were stable in r²SCAN or might become so, with any other spin that lay lowest in PBEsol but that neither of the two could hold, and the hybrid hasn't tested any other charge. The valence-band top is the perfect cell's highest level, moved by r²SCAN's step from its k-point to the true top, and the gap of 5.2 eV is HSE06's by our DFT code.", "As the Fermi level rises through the gap, the defect's charge goes from +2 to +1, then 0, then −1. (+2/+1) lies 0.12 eV above the valence-band top and 5.11 eV below the conduction-band bottom. (+1/0) lies 2.03 eV above the valence-band top and 3.20 eV below the conduction-band bottom. (0/−1) lies 2.95 eV above the valence-band top and 2.28 eV below the conduction-band bottom.", "Counting from the valence-band top, the study from r²SCAN's energies, in the same gap, has (+3/+1) at 0.14 eV; (+1/0) at 2.53 eV; (0/−1) at 3.20 eV. Not all of that study's levels are settled.", "At a charge of +2, with two unpaired electrons and 72% of the atoms' spin on one Mn, it has 6 O at 1.84 to 2.07 Å, where Sc had 6 O at 2.04 to 2.26 Å. At a charge of +1, with three unpaired electrons and 96% of the atoms' spin on one Mn, it has 6 O at 1.88 to 2.06 Å, where Sc had 6 O at 2.04 to 2.26 Å. At a charge of 0, with four unpaired electrons and 95% of the atoms' spin on one Mn, it has 6 O at 1.90 to 2.27 Å, where Sc had 6 O at 2.04 to 2.26 Å. At a charge of −1, with five unpaired electrons and 95% of the atoms' spin on one Mn, it has 6 O at 2.01 to 2.40 Å, where Sc had 6 O at 2.04 to 2.26 Å.", "In HSE06 some of the charge is in a band at a charge of −2, so that state is left out.", "At a charge of +2, HSE06 leaves a force of 0.8 eV/Å, net of any in the perfect cell, on an atom, so that state might gain up to some tenths of an eV by relaxing.", "Where Mn has a partly filled d or f shell, its levels are less sure, since its structures and spins come from semilocal functionals, and a hybrid too can misplace such a shell. That near the valence-band top, and at so high a charge, (+2/+1) may not lie in the gap at all, given the error of the correction for the cell's size.", "In the study in r²SCAN, the last hole at a charge of +2 is bound hardly more deeply, if at all, than one that traps itself in the perfect crystal, which gains 0.45 eV with its self-interaction avoided. So it may belong or pass to the host, and that charge may not be stable. HSE06 often makes so wide a gap too narrow, by a few tenths of an eV or, in the widest, by over 2 eV, so levels may lie further from one edge or both than is given, and one just inside the true gap may be missed.", "The remaining notes are on the crystal's structure and ground state.", "The crystal lies 66 meV per atom above another structure of this formula, a measured one (COD 4501808) in space group Ia-3."]}, "run_times": {"this_property": ["Our DFT code, r²SCAN single point (15 atoms, 60 k-points): 5 s on 4 vCPUs (Intel Xeon 6975P-C).", "Our DFT code, HSE06 single point with band energies (15 atoms, 36 k-points, bands at 4 k-points): 59 s on 16 vCPUs (AMD EPYC).", "Our DFT code, r²SCAN single point with band energies (15 atoms, 144 k-points, bands at 4 k-points): 13 s on 4 vCPUs (Intel Xeon 6975P-C).", "Our DFT code, r²SCAN DFPT Γ-point phonons, permittivity and Born charges with their ground state (15 atoms, 60 k-points, further k-points of its own for the field's response): 23 s on 16 vCPUs (AMD EPYC).", "pydefect, finite-size charge corrections, 50 runs: 2 to 4 s each on 4 vCPUs, summing to 1.8 min.", "Its runs, timed or not, include those on the perfect crystal, and the semilocal search for the defect's structures."]}}